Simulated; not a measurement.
{"formula": "YIrB4", "space_group": "Cmmm", "property": "relaxed structure and formation energy", "method": {"name": "r²SCAN", "program": "dft", "known_error": "On alloys and other crystals with few anions or none in our tests, it missed measured formation enthalpies by 0.05 eV per atom and volumes by 1.5% on average. Its competing phases and elements may have used any of our builds. Put on one zero, their energies agreed within 0.13 meV per atom in nine of ten, but about one magnetic run in fifty ended in another state."}, "notes": ["A learned potential took the relaxation's first steps, and DFT finished it. No distortion of lower symmetry was looked for, except any that an order of spins or orbitals brings, so the crystal may be unstable against one.", "The values with spin–orbit coupling rest on a further run, with no atom moved. All the others leave it out.", "The hull is built from a list of measured and predicted phases of these elements, in the same method. Most of those were relaxed by a learned potential and then loosely by DFT, which in a few left the potential's cell as it was.", "In our tests the cohesive energies of 22 transition metals missed by 0.4 eV per atom on average, and a compound carries its elements' errors in proportion.", "The states at the Fermi level are averaged over about 0.1 eV.", "A label such as B1 counts that element's sites, in the structure's order.", "The formation energy is relative to hcp Y (ferromagnetic in r²SCAN, unlike the real metal; the moments lower that metal by about 40 meV per Y atom), fcc Ir and α-rhombohedral B."], "structure": {"cell": {"a": 7.379, "b": 9.382, "c": 3.555}, "sites": [["Y", "4i", 0, 0.2024, 0], ["Ir", "4g", 0.3071, 0, 0], ["B", "4h", 0.1211, 0, 0.5], ["B", "4j", 0, 0.4087, 0.5], ["B", "8q", 0.2202, 0.3416, 0.5]], "relaxed_in": "r²SCAN", "before_relaxation": {"source": "a calculated one, made by putting other elements into a structure from the Materials Project or the Crystallography Open Database and relaxing it with the learned potential PET-OMat", "space_group": "Cmmm", "cell": {"a": 7.385, "b": 9.385, "c": 3.566}, "sites": [["Y", "4i", 0, 0.202, 0], ["Ir", "4g", 0.3082, 0, 0], ["B", "4h", 0.1213, 0, 0.5], ["B", "4j", 0, 0.4084, 0.5], ["B", "8q", 0.2208, 0.3412, 0.5]]}}, "values": {"formation_energy_eV_per_atom": -0.655, "energy_above_hull_meV_per_atom": 49, "cohesive_energy_eV_per_atom": 6.66, "band_gap_eV": 0.0, "states_at_fermi_level_per_eV_per_atom": 0.18, "unenhanced_sommerfeld_coefficient_mJ_per_K2_per_mol_of_atoms": 0.42, "density_g_per_cm3": 8.75, "volume_Å3_per_atom": 10.25, "magnetic_order": "none", "formation_energy_with_spin_orbit_eV_per_atom": -0.652, "band_gap_with_spin_orbit_eV": 0.0, "states_at_fermi_level_with_spin_orbit_per_eV_per_atom": 0.17, "dimensions_of_bonding": 3, "is_polar": false, "nearest_neighbours_Å": {"B–B": 1.71, "Ir–B": 2.25, "Y–B": 2.63}, "neighbours": {"Y": "14 B at 2.63 to 2.76 Å, 4 Ir (2 at 2.96 and 2 at 3.13 Å) and 2 Y at 3.55 Å", "Ir": "10 B (2 at 2.25, 4 at 2.33 and 4 at 2.43 Å), 1 Ir at 2.85 Å and 4 Y (2 at 2.96 and 2 at 3.13 Å)", "B1": "3 B (1 at 1.79 and 2 at 1.89 Å), 2 Ir at 2.25 Å and 4 Y at 2.75 Å", "B2": "3 B (1 at 1.71 and 2 at 1.74 Å), 4 Ir at 2.43 Å and 2 Y at 2.63 Å", "B3": "3 B (1 at 1.74, 1 at 1.77 and 1 at 1.89 Å), 2 Ir at 2.33 Å and 4 Y (2 at 2.74 and 2 at 2.76 Å)"}, "lowest_mixture_of_other_formulas": [{"formula": "Y2IrB10", "space_group": "Pbam", "share_of_atoms": 0.722, "formation_energy_eV_per_atom": -0.602, "structure_is_from": "Alexandria"}, {"formula": "YIr2B2", "space_group": "Fddd", "share_of_atoms": 0.278, "formation_energy_eV_per_atom": -0.841, "structure_is_from": "the Materials Project"}], "energy_above_that_mixture_meV_per_atom": 13}, "notes_on_the_results": {"notes": ["The crystal lies 49 meV per atom above another structure of this formula, one built by analogy with a form of YNiB₄, in space group I4/mmm. That structure has a formation energy of −0.705 eV per atom and 11.0 Å³ per atom, and is listed with 24 atoms in its primitive cell. On its own mesh of k-points, that structure's gap is zero in r²SCAN.", "No lower state came from starting with parallel spins."]}, "run_times": {"relaxation_and_ground_state": ["The learned potential PET-MAD, first guess at the structure, which DFT may not use (12 atoms): 11 s on 4 vCPUs (Intel Xeon).", "r²SCAN single point, 5 runs (12 atoms): from 8 s (250 k-points, light settings) to 17 s (686 k-points) on 4 vCPUs (AMD EPYC), summing to 59 s.", "r²SCAN relaxation (12 atoms, 300 k-points, 6 steps): 11 s on 16 vCPUs (AMD EPYC).", "r²SCAN single point with band energies (12 atoms, 384 k-points, bands at 297 k-points): 7 s on 16 vCPUs (AMD EPYC).", "r²SCAN single point with density of states (12 atoms, 150 k-points, 1,200-point k-mesh for the density of states): 9 s on 16 vCPUs (AMD EPYC).", "r²SCAN+SOC single point with density of states (12 atoms, 150 k-points, 1,200-point k-mesh for the density of states): 19 s on 16 vCPUs (AMD EPYC).", "Together these used 17 vCPU-minutes."]}}